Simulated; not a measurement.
{"formula": "NpSbBr6", "space_group": "C2", "property": "band gap", "method": {"name": "HSE06, without phonons or spin–orbit coupling", "program": "dft", "known_error": "We have no test on such magnets, and in our tests on four magnetic dioxides of actinides HSE06 missed the measured gap by 0.3 eV on average."}, "notes": ["Whether the gap is direct is judged in the zone of the magnetic cell, which is twice as large as the crystal's primitive cell and folds its bands.", "Spin–orbit coupling, which is left out, splits a partly filled f shell, and may change this gap markedly.", "The remaining notes are on the crystal's structure and ground state.", "A partly filled 5f shell has several states in r²SCAN, and a calculation can end in one that is up to 0.1 eV per atom above the lowest, with another gap and another ranking of the magnetic orders.", "The ground state's moments on neptunium are the spins alone, without the orbital moments that spin–orbit coupling brings. The real moments on neptunium, and their order, may be quite different, or they may vanish.", "r²SCAN puts the filled 5f levels of neptunium too high and the empty ones too low, so the real gap may be much wider than r²SCAN's, as it was by 1.5 to 2 eV in our tests of three dioxides.", "r²SCAN+rVV10 can choose the wrong magnetic order, or give one to a crystal that really has none."], "caution": "The crystal's structure or ground state is in some doubt; see the notes after the results.", "structure": {"cell": {"a": 7.188, "b": 12.534, "c": 6.726, "beta": 110.87}, "sites": [["Np", "2a", 0, 0, 0], ["Sb", "2a", 0, 0.3319, 0], ["Br", "4c", 0.2375, 0.1712, 0.2584], ["Br", "4c", 0.2422, 0.3336, 0.7514], ["Br", "4c", 0.2517, 0.9923, 0.7456]], "relaxed_in": "r²SCAN+rVV10", "starting_structure": "a calculated one from the Open Quantum Materials Database"}, "values": {"band_gap_eV": 3.18, "gap_type": "indirect", "least_direct_gap_eV": 3.26, "band_gap_with_spin_orbit_eV": null}, "ground_state": {"method": "r²SCAN+rVV10", "program": "dft", "energy_above_hull_meV_per_atom": 55, "band_gap_eV": 1.84, "band_gap_with_spin_orbit_eV": 1.59, "magnetic_order": "antiferromagnetic", "kind_of_order_is_decided_in_this_method": false}, "notes_on_the_results": {"notes": ["HSE06 with spin–orbit coupling isn't set up here for magnets. The change that the coupling makes in r²SCAN+rVV10 would leave a gap of 2.93 eV, but what it does to this partly filled shell there needn't hold in HSE06.", "The remaining notes are on the crystal's structure and ground state.", "In its magnetic order, a distortion strains the crystal by up to 0.9% and shifts atoms by up to 0.04 Å, which is averaged out in the structure that is given.", "Its orders lie further apart than couplings of spins could put them, mostly by their fillings of the 5f orbitals, so the order is in doubt."]}, "run_times": {"this_property": ["HSE06 single point with band energies, 2 runs (16 atoms, 18 k-points, bands at 7 k-points, spin-polarised): 7.4 to 8.7 min each on 32 vCPUs.", "PBEsol+U single point, 2 runs (16 atoms, 4 k-points, spin-polarised): 16 s to 3.9 min each on 4 vCPUs (Intel Xeon).", "PBEsol+U search for the lowest filling of the orbitals (16 atoms, 4 k-points, spin-polarised, light settings): 3.6 min on 4 vCPUs (Intel Xeon).", "Together these used 9.1 vCPU-hours."]}}